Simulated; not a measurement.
{"material": "amorphous SiO₂/largely crystalline HfO₂ with an oxide layer of 75% Cs and 25% Mg", "family": "dipole layers between amorphous silica and largely crystalline hafnia", "design": {"dopant": "Cs", "codopant": "Mg", "share": 25}, "added_cations_1e14_per_cm2": {"Cs": 5.44, "Mg": 1.81}, "method": "Learned potentials made this structure. NEP89 quenched the two films, and PET-MAD relaxed them, and then, with every mass set to 25 u, melted the middle of the stack at 5000 K, held it at 3200 K for 4.5 ps, cooled it to 1400 K in 9 ps and then to 100 K, and relaxed it. r²SCAN at 500 eV (PAW, Γ point, dipole correction) then relaxed it for up to 12 steps, towards 0.12 eV/Å. Atoms tagged 0 stayed where the potentials put them, and those tagged 2 moved as one body. The undoped stacks' and crystalline oxides' values were calculated beforehand in the DFT code, with the same PAW files. A threshold shift is the vacuum step of a blank, which is the same stack with a layer of HfO₂, less this stack's.", "check_against_measurements": "This method missed its check: for six elements, differences between mean shifts were 0.32 V off, where 0.25 was allowed and predicting no change gives 0.44. That supports a large change's direction, and not its size. The other quantities are unchecked. No measured shift was compared for Cs.", "limits": "There is no silicon channel, gate metal or fixed charge, and the layer was put at the interface by hand. The potentials have no explicit long-range electrostatics. PET-MAD's energies favour large dipoles more than r²SCAN's do, so it probably exaggerates differences between layers. The slab's free faces can set its gap. The melt's height is fixed by an assumed volume for each oxide, which the added thickness mostly repeats.", "note": "This is one small glass. Its step scatters from glass to glass by 0.6 to 1.2 V, depending on the layer, so only the mean of many is a prediction. A state's shares are as the DFT code divides it among the atoms, and another division would give other shares.", "zero_of_the_shifts": "The blank only adds HfO₂ to HfO₂, which should shift nothing, yet its vacuum step lies 0.26 ± 0.05 V from that of the stack with no layer, for an unknown cause. So the zero of these shifts is unsure by about that much, and those from the blank were mostly more negative than the measured ones.", "threshold_shift_of_all_cells_V": {"mean": -1.752, "standard_error": 0.116, "cells": 122, "mean_from_the_stack_with_no_layer": -1.481}, "r2SCAN": {"vacuum_step_hafnia_less_silica_eV": -0.559, "slab_gap_eV": 4.28, "highest_filled_state_shares": {"O": 0.95, "Si": 0.0, "Hf": 0.05, "Mg": 0.0, "Cs": 0.0}, "lowest_empty_state_shares": {"O": 0.56, "Si": 0.11, "Hf": 0.08, "Mg": 0.03, "Cs": 0.22}, "threshold_shift_V": -1.827, "largest_force_left_eV_per_angstrom": 0.088, "dopants": {"Cs": {"effective_coordination_number": 4.41, "oxygen_bond_angstrom": 3.089, "share_of_its_oxygens_on_Si": 0.9, "share_of_its_oxygens_on_Hf": 0.2}, "Mg": {"effective_coordination_number": 4.36, "oxygen_bond_angstrom": 1.986, "share_of_its_oxygens_on_Si": 0.25, "share_of_its_oxygens_on_Hf": 0.75}}, "Si_O_Si_bridges": 41, "oxygens_on_one_Si": 13, "O_O_bonds": 0}, "structure_from_the_learned_potentials": {"cell_angstrom": [10.5, 10.5, 30.0], "elements": "O Si Si Si O O O Si O O O Si Si O Si O Si Si Si O Si O O Si O O O Si Si O O O O O Si O O Si O O Si O O O O Si O O Si O O O O Si O Si O O O Si Si O O Si O O O O O O O O Hf O O Hf O O O O Hf O O Hf Hf O Hf O O O Hf O Hf O O O O O Hf O Hf O O O Hf O O Hf O O Hf Hf O O Hf O O O O Hf Hf O O O O Hf O Hf O O Hf O O O Hf O O O Hf O Hf O O Hf Mg Cs Cs Mg Cs Cs O O O O O Cs Cs", "tags": "1110001111100100011011100101100111000101100000110010101100000111001000012121221112122112221111122121211122121111212222112211112222121122222211211111111111111", "positions_angstrom": [[4.18, 6.366, 11.681], [3.328, 5.875, 10.372], [6.745, 6.928, 9.118], [1.159, 3.825, 5.995], [6.919, 7.622, 6.011], [6.469, 1.469, 6.232], [1.846, 5.432, 10.848], [1.008, 4.029, 11.07], [1.075, 1.855, 13.804], [8.065, 2.877, 9.84], [3.112, 7.36, 9.596], [8.874, 3.632, 6.32], [10.361, 4.846, 8.496], [9.452, 6.686, 18.761], [3.841, 4.795, 5.799], [1.033, 4.197, 7.582], [7.846, 0.888, 6.91], [8.235, 1.232, 9.963], [3.187, 9.0, 9.943], [4.77, 3.497, 5.4], [8.218, 4.356, 10.476], [9.866, 0.768, 10.131], [10.242, 9.106, 17.683], [8.081, 8.376, 6.895], [1.217, 0.791, 8.232], [0.385, 4.129, 12.553], [1.856, 8.238, 7.413], [0.593, 8.861, 19.097], [0.57, 10.452, 9.43], [8.982, 2.022, 6.614], [10.392, 9.069, 8.864], [1.697, 2.74, 10.59], [6.162, 7.543, 10.486], [9.781, 3.448, 14.831], [2.26, 1.358, 7.129], [3.602, 4.779, 7.398], [3.718, 9.927, 8.622], [1.406, 0.824, 15.079], [2.317, 4.683, 5.207], [10.06, 4.412, 10.067], [0.655, 3.438, 14.0], [7.567, 8.204, 8.454], [1.594, 2.268, 5.98], [10.159, 4.002, 5.369], [4.715, 6.122, 5.477], [6.066, 3.047, 6.283], [5.755, 8.006, 13.141], [7.445, 0.618, 11.163], [0.318, 7.854, 7.888], [0.245, 6.421, 8.662], [1.786, 9.782, 10.366], [8.157, 9.908, 6.353], [8.278, 9.156, 16.186], [4.162, 3.597, 8.34], [0.101, 10.299, 15.273], [5.119, 7.749, 11.741], [7.372, 3.883, 5.759], [3.384, 2.216, 7.941], [7.768, 0.681, 8.495], [3.17, 9.232, 7.246], [5.41, 7.195, 6.487], [4.053, 4.495, 9.752], [7.63, 5.618, 9.557], [9.541, 10.116, 16.513], [5.585, 6.609, 8.002], [2.811, 0.039, 6.353], [4.142, 9.027, 11.25], [9.612, 7.793, 6.767], [8.996, 4.578, 7.643], [4.389, 8.449, 6.555], [5.712, 3.369, 7.855], [1.355, 1.901, 16.374], [4.252, 0.058, 24.365], [2.156, 8.817, 21.23], [5.724, 0.059, 22.98], [2.817, 0.208, 20.593], [2.959, 8.815, 24.737], [8.244, 7.057, 22.785], [9.418, 1.789, 20.573], [7.302, 8.744, 21.253], [2.185, 3.661, 16.685], [8.247, 3.558, 22.787], [9.844, 8.92, 20.233], [4.252, 3.558, 24.367], [6.836, 5.311, 23.271], [5.53, 5.474, 17.613], [0.225, 5.207, 19.098], [5.719, 7.059, 22.978], [0.153, 1.808, 24.788], [0.152, 8.81, 24.79], [5.845, 3.539, 17.196], [1.609, 5.341, 21.025], [8.297, 3.451, 20.551], [4.121, 5.124, 20.576], [4.085, 3.58, 16.277], [2.998, 0.059, 22.779], [5.4, 8.807, 24.793], [4.644, 10.217, 19.942], [9.504, 3.558, 24.368], [4.538, 7.469, 19.738], [1.585, 5.313, 23.266], [1.752, 1.859, 21.186], [9.523, 5.165, 20.805], [0.347, 4.654, 17.06], [1.589, 1.81, 23.264], [0.468, 7.062, 22.975], [1.398, 7.387, 19.154], [6.839, 1.808, 23.273], [3.984, 2.1, 20.024], [6.973, 1.756, 21.162], [5.698, 5.774, 19.508], [8.478, 6.985, 20.62], [5.724, 3.559, 22.98], [7.562, 3.606, 16.258], [1.588, 8.811, 23.263], [0.473, 0.06, 22.974], [0.15, 5.31, 24.79], [5.397, 5.31, 24.793], [7.052, 5.464, 21.058], [2.808, 3.572, 20.612], [9.502, 7.059, 24.367], [8.25, 0.052, 22.787], [2.708, 10.494, 14.811], [7.258, 10.384, 19.218], [1.821, 4.267, 14.76], [5.794, 1.368, 19.485], [2.996, 3.561, 22.783], [9.506, 0.056, 24.367], [8.21, 5.311, 24.741], [8.213, 1.811, 24.742], [8.551, 0.054, 20.715], [2.956, 5.315, 24.737], [5.625, 1.587, 17.558], [6.504, 3.523, 19.245], [6.837, 8.809, 23.271], [2.992, 7.068, 22.781], [0.471, 3.561, 22.975], [2.96, 1.812, 24.736], [4.249, 7.061, 24.366], [5.4, 1.808, 24.793], [2.843, 6.997, 20.641], [2.068, 4.019, 18.773], [8.21, 8.808, 24.743], [9.394, 3.108, 16.797], [8.445, 7.991, 17.754], [3.666, 1.434, 12.192], [5.214, 9.647, 15.958], [5.976, 8.84, 19.811], [2.19, 7.401, 14.124], [8.684, 8.664, 11.698], [9.291, 3.717, 18.763], [9.179, 1.12, 16.99], [7.093, 7.35, 19.093], [1.582, 10.138, 19.14], [7.974, 4.536, 11.99], [7.452, 5.939, 14.366], [7.727, 1.831, 13.607]]}, "structure_after_r2SCAN": {"cell_angstrom": [10.5, 10.5, 30.0], "elements": "O Si Si Si O O O Si O O O Si Si O Si O Si Si Si O Si O O Si O O O Si Si O O O O O Si O O Si O O Si O O O O Si O O Si O O O O Si O Si O O O Si Si O O Si O O O O O O O O Hf O O Hf O O O O Hf O O Hf Hf O Hf O O O Hf O Hf O O O O O Hf O Hf O O O Hf O O Hf O O Hf Hf O O Hf O O O O Hf Hf O O O O Hf O Hf O O Hf O O O Hf O O O Hf O Hf O O Hf Mg Cs Cs Mg Cs Cs O O O O O Cs Cs", "tags": "1110001111100100011011100101100111000101100000110010101100000111001000012121221112122112221111122121211122121111212222112211112222121122222211211111111111111", "positions_angstrom": [[4.198, 6.354, 11.672], [3.326, 5.867, 10.378], [6.758, 6.923, 9.113], [1.159, 3.825, 5.995], [6.919, 7.622, 6.011], [6.469, 1.469, 6.232], [1.856, 5.398, 10.865], [1.038, 3.977, 11.046], [1.254, 1.743, 13.78], [8.072, 2.881, 9.876], [3.092, 7.346, 9.6], [8.874, 3.632, 6.32], [10.361, 4.846, 8.496], [9.64, 6.679, 18.776], [3.841, 4.795, 5.799], [1.033, 4.197, 7.582], [7.846, 0.888, 6.91], [8.237, 1.229, 9.968], [3.189, 8.985, 9.943], [4.77, 3.497, 5.4], [8.248, 4.375, 10.478], [9.865, 0.767, 10.126], [10.42, 9.126, 17.733], [8.081, 8.376, 6.895], [1.217, 0.791, 8.232], [0.446, 3.976, 12.539], [1.856, 8.238, 7.413], [0.792, 8.876, 19.134], [0.573, 10.45, 9.431], [8.982, 2.022, 6.614], [10.392, 9.069, 8.864], [1.72, 2.72, 10.474], [6.182, 7.533, 10.48], [9.904, 3.268, 14.824], [2.26, 1.358, 7.129], [3.602, 4.779, 7.398], [3.718, 9.927, 8.622], [1.638, 0.731, 15.055], [2.317, 4.683, 5.207], [10.076, 4.406, 10.068], [0.776, 3.305, 13.989], [7.567, 8.204, 8.454], [1.594, 2.268, 5.98], [10.159, 4.002, 5.369], [4.715, 6.122, 5.477], [6.066, 3.047, 6.283], [5.806, 7.976, 13.121], [7.446, 0.621, 11.173], [0.318, 7.854, 7.888], [0.245, 6.421, 8.662], [1.794, 9.778, 10.36], [8.157, 9.908, 6.353], [8.509, 9.092, 16.171], [4.162, 3.597, 8.34], [0.349, 10.204, 15.299], [5.142, 7.728, 11.732], [7.372, 3.883, 5.759], [3.384, 2.216, 7.941], [7.768, 0.681, 8.495], [3.17, 9.232, 7.246], [5.41, 7.195, 6.487], [4.058, 4.491, 9.749], [7.651, 5.616, 9.542], [9.753, 10.076, 16.507], [5.585, 6.609, 8.002], [2.811, 0.039, 6.353], [4.161, 9.003, 11.238], [9.612, 7.793, 6.767], [8.996, 4.578, 7.643], [4.389, 8.449, 6.555], [5.712, 3.369, 7.855], [1.65, 1.786, 16.351], [4.45, 0.058, 24.392], [2.323, 8.82, 21.248], [5.922, 0.059, 23.007], [3.004, 0.215, 20.622], [3.158, 8.816, 24.764], [8.442, 7.058, 22.812], [9.59, 1.793, 20.602], [7.495, 8.742, 21.275], [2.326, 3.596, 16.677], [8.446, 3.558, 22.813], [10.033, 8.929, 20.26], [4.45, 3.559, 24.394], [7.034, 5.312, 23.298], [5.684, 5.512, 17.637], [0.361, 5.16, 19.091], [5.917, 7.06, 23.004], [0.351, 1.808, 24.815], [0.351, 8.81, 24.817], [5.984, 3.57, 17.237], [1.779, 5.339, 21.039], [8.459, 3.444, 20.578], [4.28, 5.116, 20.572], [4.23, 3.612, 16.299], [3.197, 0.06, 22.806], [5.598, 8.808, 24.82], [4.841, 10.233, 20.004], [9.702, 3.558, 24.395], [4.712, 7.477, 19.792], [1.784, 5.313, 23.292], [1.943, 1.857, 21.215], [9.696, 5.145, 20.81], [0.462, 4.578, 17.038], [1.787, 1.811, 23.291], [0.666, 7.062, 23.002], [1.595, 7.411, 19.154], [7.037, 1.809, 23.3], [4.138, 2.112, 19.985], [7.146, 1.753, 21.176], [5.863, 5.786, 19.539], [8.658, 6.977, 20.65], [5.922, 3.56, 23.007], [7.686, 3.647, 16.267], [1.786, 8.811, 23.29], [0.671, 0.06, 23.001], [0.349, 5.31, 24.817], [5.596, 5.31, 24.82], [7.228, 5.471, 21.086], [2.965, 3.569, 20.615], [9.7, 7.06, 24.394], [8.448, 0.053, 22.814], [2.938, 10.407, 14.732], [7.438, 10.384, 19.224], [1.924, 4.159, 14.741], [5.963, 1.377, 19.496], [3.195, 3.561, 22.81], [9.705, 0.057, 24.393], [8.408, 5.312, 24.768], [8.411, 1.811, 24.769], [8.718, 0.059, 20.738], [3.155, 5.315, 24.763], [5.812, 1.602, 17.565], [6.644, 3.542, 19.272], [7.036, 8.809, 23.297], [3.19, 7.069, 22.808], [0.67, 3.562, 23.002], [3.158, 1.812, 24.763], [4.447, 7.061, 24.392], [5.599, 1.809, 24.82], [3.007, 6.995, 20.663], [2.201, 3.994, 18.768], [8.408, 8.809, 24.77], [9.494, 3.075, 16.8], [8.626, 8.024, 17.818], [3.775, 1.437, 12.07], [5.391, 9.68, 16.055], [6.158, 8.844, 19.848], [2.467, 7.418, 14.289], [8.712, 8.731, 11.832], [9.415, 3.685, 18.77], [9.369, 1.083, 16.96], [7.275, 7.349, 19.126], [1.791, 10.148, 19.15], [8.018, 4.604, 11.991], [7.639, 6.053, 14.462], [7.566, 2.118, 13.539]]}, "run_times": ["melt and quench of 2 cells with the learned potential PET-MAD, 64 runs (157 atoms): 2,923 to 5,324 s each on 4 vCPUs (AMD EPYC, Intel Xeon).", "r²SCAN relaxation, 126 runs (157 atoms): 111 to 1,093 s each on 16 vCPUs (AMD EPYC, Intel Xeon).", "HSE06 single point, 4 runs (157 atoms): 379 to 848 s each on 16 vCPUs (AMD EPYC, Intel Xeon)."]}